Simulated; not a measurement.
{"formula": "SrIr2Si2", "space_group": "Fddd", "property": "plasma frequency and Fermi velocity", "method": {"name": "r²SCAN", "program": "The DFT code and BoltzTraP2 26.3.1", "known_error": "In our tests on 28 metals, its plasma frequencies missed the measured ones by 13% in the median and were mostly too high, most of all in the magnets Fe and FeSn, at 1.7 and 2.6 times the measured."}, "notes": ["BoltzTraP2 interpolated the bands from 3660 irreducible k-points. The sums over the Fermi surface are at 300 K, without spin–orbit coupling. The plasma frequency is Drude's, unscreened. All electrons are taken to have one mean free path λ, which isn't calculated. Correlations that make electrons heavier are left out."], "structure": {"origin_choice": 2, "cell": {"a": 6.062, "b": 10.094, "c": 12.6}, "sites": [["Sr", "8a", 0.125, 0.125, 0.125], ["Ir", "16g", 0.125, 0.125, 0.505], ["Si", "16f", 0.125, 0.4424, 0.125]], "relaxed_in": "r²SCAN", "starting_structure": "a calculated one from the Alexandria database"}, "values": {"plasma_frequency_eV": 2.16, "rms_fermi_velocity_1e5_m_per_s": 3.73, "resistivity_times_mean_free_path_1e-16_ohm_m2": 42.7, "lowest_plasma_frequency_eV": 1.6, "highest_plasma_frequency_eV": 2.45, "resistivity_times_mean_free_path_along_best_axis_1e-16_ohm_m2": 36.0, "resistivity_times_mean_free_path_along_worst_axis_1e-16_ohm_m2": 66.6}, "ground_state": {"method": "r²SCAN", "program": "dft", "energy_above_hull_meV_per_atom": 10, "magnetic_order": "none"}, "notes_on_the_results": {"notes": ["The plasma frequency is 2.45 eV along c, 2.33 along a and 1.60 along b, with a root mean square of 2.16. On their own k-mesh, these sums have 0.25 states per eV and atom at the Fermi level.", "The resistivity times λ is 36.0 × 10⁻¹⁶ Ω m² along a, 36.4 along c and 66.6 along b, with a harmonic mean of 42.7.", "The remaining notes are on the crystal's structure and ground state.", "The crystal lies 10 meV per atom above another structure of this formula, one built by analogy with a form of BaIr₂Si₂, in space group P2_1/c."]}, "run_times": {"this_property": ["r²SCAN single point with band energies, 11 runs (10 atoms, 240 k-points): from 9 s (bands at 79 k-points) to 36 s (bands at 1,220 k-points) on 16 vCPUs (AMD EPYC), summing to 4.0 min.", "BoltzTraP2, band interpolation and Boltzmann transport, 4 runs (10 atoms, 4 bands): from 4 s (79 irreducible k-points) to 13 s (1,323 irreducible k-points) on 4 vCPUs (AMD EPYC), summing to 28 s.", "BoltzTraP2, band interpolation and Boltzmann transport (10 atoms, 4 bands, 3,660 irreducible k-points): 37 s on 32 vCPUs (AMD EPYC).", "Together these used 86 vCPU-minutes."]}}